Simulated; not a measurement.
{"formula": "Ti4AuSbN2", "space_group": "P-6m2", "property": "electric field gradients and quadrupole couplings", "method": {"name": "r²SCAN", "program": "dft", "known_error": "In our tests on 74 crystals, none a known magnet or with a U, 83 quadrupole couplings lay typically 10% from the measured ones, but small ones can be far off, and in four salts with nearly degenerate d orbitals Fe's Mössbauer splittings were mostly 1.6 to 3 times too large."}, "notes": ["The gradients are for atoms at rest. Vzz is the tensor's principal value of largest size. A coupling is the size of eQVzz/h, for the isotope's tabulated quadrupole moment Q (Stone, IAEA, INDC(NDS)-0833, 2021). A site's number counts its element's sites in the structure's order. The gradients are calculated with harder PAW data than usual, which can change the gradients at elements other than Au by about a tenth.", "Spin–orbit coupling is left out, which can move the gradients at and beside Au and Sb. In our tests it moved some heavy elements' by next to nothing, and Bi's in Bi₂Se₃ by over half.", "The gradients are those of the magnetic state, whose order, uneven filling of the orbitals or slight distortion can give a site a gradient or an asymmetry that the structure's symmetry forbids. Where it makes a site's atoms differ, the largest is given. An NQR line leaves out the hyperfine field of that order, which would split it."], "caution": "Some of these results are doubtful; see the notes after them.", "structure": {"cell": {"a": 3.132, "c": 13.103}, "sites": [["Ti", "2g", 0, 0, 0.3317], ["Ti", "2h", "1/3", "2/3", 0.1668], ["Au", "1a", 0, 0, 0], ["Sb", "1d", "1/3", "2/3", 0.5], ["N", "2i", "2/3", "1/3", 0.248]], "relaxed_in": "r²SCAN", "starting_structure": "a calculated one from the Open Quantum Materials Database"}, "values": {"sites": {"Ti1": {"Vzz_1e21_V_per_m2": 1.6, "asymmetry": 0.0, "isotope": "49Ti", "quadrupole_coupling_size_MHz": 9.57, "highest_NQR_line_MHz": 2.05}, "Ti2": {"Vzz_1e21_V_per_m2": 1.47, "asymmetry": 0.0, "isotope": "49Ti", "quadrupole_coupling_size_MHz": 8.8, "highest_NQR_line_MHz": 1.89}, "Sb": {"Vzz_1e21_V_per_m2": -24.7, "asymmetry": 0.0, "isotope": "121Sb", "quadrupole_coupling_size_MHz": 324, "highest_NQR_line_MHz": 97.3}, "N": {"Vzz_1e21_V_per_m2": -0.34, "asymmetry": 0.0, "isotope": "14N", "quadrupole_coupling_size_MHz": 0.169, "highest_NQR_line_MHz": 0.126}}}, "ground_state": {"method": "r²SCAN", "program": "dft", "energy_above_hull_meV_per_atom": 121, "magnetic_order": "ferromagnetic", "kind_of_order_is_decided_in_this_method": false}, "notes_on_the_results": {"notes": ["By Löwdin's projections, Au's d orbitals hold 9.60 electrons, and dxy + dx²−y² − (dxz + dyz)/2 − dz² is +0.07, with z along the axis of Vzz. These counts move charge from anions to cations, so they compare only between sites with like neighbours, and to about 0.03 electron. A positive imbalance makes Vzz more positive, but uneven p orbitals, which aren't counted, often outweigh it.", "At Ti1, Ti2, Sb and N, a coarser mesh of k-points may change the gradient by up to a quarter, or by 0.04 × 10²¹ V/m² where it is small.", "The remaining notes are on the crystal's structure and ground state.", "The magnetic order is undecided, since the lowest states are too close to rank with confidence. DFT often gives a metal weak moments that the real one lacks, so this one's may not be real."]}, "run_times": {"this_property": ["r²SCAN single point with electric field gradients, 2 runs (8 atoms, spin-polarised, 800 eV cutoff): 37 s (2,000 k-points) and 4.0 min (4,732 k-points) on 16 vCPUs.", "r²SCAN single point (8 atoms, 1,024 k-points, spin-polarised): 2.7 min on 4 vCPUs (Intel Xeon).", "Together these used 85 vCPU-minutes."]}}